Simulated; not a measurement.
{"material": "P6/mmm TiB₂(10-12) on Fm-3m TaC(100)", "family": "joints between two conductors", "design": {"substrate": "TaC", "film": "TiB2", "fit": 1}, "method": "One abrupt interface between two stoichiometric slabs in vacuum, at 0 K, with the film strained to the substrate. Indices are on the axes of each space group's standard setting. Each crystal was relaxed beforehand in r²SCAN+rVV10 in VASP. The learned potential PET-MAD ranked its faces and endings, and with D3 chose the arrangement, and but for magnetic metals and some other magnets set the film's thinning and inner displacements and each slab's far face, which DFT holds as they are. r²SCAN+rVV10 in our DFT code (PAW, 480 eV, dipole correction) relaxed up to 6 Å on each side of the interface, and the same atoms of each slab alone, for up to three pairs of endings. The values are those of the pair with the highest work of separation less the cost of its two cuts, which is the potential's less what the bare slabs gain in DFT.", "check_against_measurements": {"summary": "The works were compared with published values for 30 pairs. The 6 pairs of solid elements, whose values rest on estimated surface energies, were 0.27 J/m² off (root mean square), but the 24 of a metal on a carbide, nitride or boride, mostly measured as liquid drops and then raised by 28% (the median by which the solid metals' calculated surface energies exceed their liquids' measured surface tensions), were 1.3 J/m² too high on average, and their differences hardly beat predicting none (1.15 against 1.26 J/m²). The work functions of 41 faces, nearly all of elements, were 0.31 eV off, and 0.11 eV too low on average. Works between other compounds, and the distance, are unchecked. About a fifth of the library was added after this comparison: most of its magnets, ordered alloys and semimetals, every crystal of over 24 atoms, and those with Pr, Nd or a noble gas.", "properties": {"work of separation": {"bar": "missed, with an error in a change of 1.18 J/m², against a bar of 0.45 and 1.44 for predicting no change", "least_change_taken_as_resolved": "1.45 J/m²"}, "contact potential": {"bar": "missed, with an error in a change of 0.41 eV, against a bar of 0.30 and 0.82 for predicting no change", "least_change_taken_as_resolved": "0.45 eV"}}}, "warnings": ["Nothing tests whether the two crystals would react, or whether this interface could be grown. Other faces, endings or oxygen contents can give very different values."], "caution": "Some of these results are doubtful; see the notes after them.", "substrate": {"formula": "TaC", "space_group": "Fm-3m", "lattice_lengths_A": [4.455, 4.455, 4.455], "face": "(100)", "cells_in_the_ending": 1, "outer_planes_before_relaxing": "TaC, TaC at 2.2 Å", "bare_work_function_eV": 3.65}, "film": {"formula": "TiB2", "space_group": "P6/mmm", "lattice_lengths_A": [3.026, 3.026, 3.219], "face": "(10-12)", "cells_in_the_ending": 1, "outer_planes_before_relaxing": "Ti, B at 0.5 Å, B at 0.9 Å, Ti at 1.4 Å", "note": "The lattice lengths are the unstrained crystal's, and the bare levels the strained film's.", "bare_work_function_eV": 3.49}, "fit": "1 cell of TiB₂(10-12) on 2 of TaC(100), with [1-210] along [011], in 19.8 Å² and 48 atoms; the film is strained by +4.1% and +2.4% in the plane and −0.5% along its normal", "values": {"work_of_separation_J_per_m2": 4.16, "shortest_distance_across_A": 1.63, "contact_potential_eV": -0.16}, "standard_errors": {}, "definitions": {"work_of_separation_J_per_m2": "The energy to part the interface into two relaxed slabs, with the film still strained.", "shortest_distance_across_A": "The shortest distance between an atom of the substrate and one of the film.", "contact_potential_eV": "The film's work function less the substrate's, on the bare faces that join."}, "search": ["the learned potential PET-MAD, with D3's dispersion, relaxed 32 placings of 2 pairs of endings, and has a work of separation of 4.37 J/m² for this one", "TaC ends, before relaxing and in one cell of its face, in TaC, TaC at 2.2 Å", "TiB₂ ends, before relaxing and in one cell of its face, in Ti, B at 0.5 Å, B at 0.9 Å, Ti at 1.4 Å"], "other_endings": ["in the same DFT with TiB₂ ending in B, B at 0.5 Å, Ti at 0.9 Å, B at 1.4 Å, which ranks 1.39 J/m² behind: contact potential +1.48 eV and work of separation 2.81 J/m² (its joined cell's furthest atom, of C, moved 0.82 Å)"], "bonding": "shortest distance across 1.63 Å (B–C, the film's atom first); contacts within 1.17 times their covalent radii and 0.7 Å of both atoms' shortest: B–C 5.0 per nm² at 1.63 Å, Ti–C 5.0 per nm² at 2.00 Å, B–Ta 5.0 per nm² at 2.51 Å", "structure": {"cell_A": [[3.15, 0.0, 0.0], [0.0, 6.301, 0.0], [0.0, 0.0, 38.4]], "symbols": "Ta C Ta C Ta C Ta C Ta C Ta C Ta C Ta C Ta C Ta C Ta C Ta C B B Ti B B Ti B B Ti B B Ti B B Ti B B Ti B B Ti B B Ti", "substrate_atoms": 24, "positions_from_the_learned_potential_A": [[1.58, 1.58, 7.89], [0.0, 3.15, 7.67], [0.0, 6.3, 10.03], [1.58, 1.58, 9.95], [1.58, 1.58, 12.2], [3.15, -0.0, 12.2], [0.0, 0.0, 14.43], [1.57, 1.58, 14.44], [1.57, 1.58, 16.62], [0.0, 6.3, 16.64], [3.15, 6.29, 18.83], [1.57, 0.8, 20.3], [1.58, 4.73, 7.89], [0.0, 0.0, 7.67], [0.0, 3.15, 10.03], [1.58, 4.73, 9.95], [1.58, 4.73, 12.2], [3.15, 3.15, 12.2], [3.15, 3.15, 14.44], [1.57, 4.73, 14.41], [1.58, 4.7, 16.63], [3.15, 3.14, 16.67], [3.15, 3.16, 18.88], [1.57, 4.68, 18.75], [1.58, 0.36, 30.73], [3.15, 5.88, 30.44], [3.15, 1.81, 30.07], [3.15, 4.27, 29.66], [1.57, 3.5, 29.25], [1.57, 5.82, 28.68], [1.57, 1.97, 28.27], [3.15, 1.19, 27.81], [3.15, 3.57, 27.37], [3.15, 5.97, 26.89], [1.57, 5.2, 26.45], [1.58, 1.3, 26.0], [1.57, 3.68, 25.54], [3.15, 2.93, 25.09], [3.15, 5.32, 24.65], [3.15, 1.41, 24.17], [1.57, 0.65, 23.73], [1.57, 3.02, 23.26], [1.57, 5.41, 22.91], [3.15, 4.66, 22.43], [3.15, 0.74, 21.83], [3.15, 3.14, 21.41], [1.57, 2.36, 20.89], [1.57, 4.79, 20.77]], "relaxed_positions_A": [[1.58, 1.58, 7.89], [0.0, 3.15, 7.67], [0.0, 6.3, 10.03], [1.58, 1.58, 9.95], [1.58, 1.58, 12.2], [3.15, 0.0, 12.2], [-0.0, 0.01, 14.45], [1.58, 1.58, 14.43], [1.58, 1.59, 16.64], [-0.0, 6.29, 16.62], [3.15, 6.35, 18.78], [1.58, 1.16, 20.07], [1.58, 4.73, 7.89], [0.0, 0.0, 7.67], [0.0, 3.15, 10.03], [1.58, 4.73, 9.95], [1.58, 4.73, 12.2], [3.15, 3.15, 12.2], [3.15, 3.13, 14.45], [1.58, 4.72, 14.4], [1.58, 4.71, 16.64], [3.15, 3.16, 16.67], [3.15, 3.14, 18.9], [1.58, 4.73, 18.75], [1.58, 0.61, 30.7], [3.15, 6.13, 30.42], [3.15, 2.06, 30.05], [3.15, 4.52, 29.63], [1.57, 3.74, 29.22], [1.58, 6.07, 28.65], [1.57, 2.22, 28.24], [3.15, 1.44, 27.78], [3.15, 3.82, 27.34], [3.15, 6.21, 26.87], [1.57, 5.45, 26.42], [1.58, 1.55, 25.97], [1.58, 3.92, 25.51], [3.15, 3.16, 25.06], [3.15, 5.55, 24.63], [3.15, 1.63, 24.15], [1.58, 0.88, 23.7], [1.58, 3.23, 23.24], [1.58, 5.65, 22.85], [3.15, 4.87, 22.4], [3.15, 0.95, 21.8], [3.15, 3.36, 21.4], [1.58, 2.56, 20.89], [1.58, 4.99, 20.74]], "largest_force_eV_per_A": 0.057}, "notes_on_the_results": {"warnings": ["The joined cell has rearranged, moving an atom of C in TaC by 1.3 Å, and another search could end elsewhere."]}, "run_times": ["structure search with the learned potential PET-MAD and D3 (48 atoms): 149 s on 16 vCPUs (AMD EPYC).", "r²SCAN+rVV10 relaxation of a slab in our DFT code, 5 runs (24 to 48 atoms): 24 to 210 s each on 16 vCPUs (AMD EPYC, Intel Xeon).", "r²SCAN+rVV10 single point of a slab in our DFT code, 5 runs (24 to 48 atoms): 12 to 75 s each on 16 vCPUs (AMD EPYC, Intel Xeon)."]}